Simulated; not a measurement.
{"formula": "CsNa3(NO3)4", "space_group": "R32", "property": "band gap", "method": {"name": "HSE06, without phonons or spin–orbit coupling, but for the values that name the coupling", "program": "dft", "known_error": "In our tests on crystals other than halides to which it gave 4 to 6 eV, HSE06 missed 14 measured band gaps by 0.4 eV on average, nearly always too narrow, and 28 edges of absorption by as much, either way."}, "notes": ["The nitrate ion also absorbs light near 4.1 eV, by an excitation within the ion, which a band gap leaves out (in water at 303 nm: Holliman et al., 2017, Sci. Rep. 7, 11105).", "Coordinates of k are in the reciprocal axes of the conventional cell."], "values": {"band_gap_eV": 4.81, "gap_type": "direct", "valence_top_at": "zone-boundary point k = (0, 1, 0.5)", "conduction_bottom_at": "zone-boundary point k = (0, 1, 0.5)", "least_direct_gap_eV": 4.81, "band_gap_with_spin_orbit_eV": 4.81}, "structure": {"cell": {"a": 10.403, "c": 9.323}, "sites": [["Cs", "3a", 0, 0, 0], ["Na", "9d", 0.5365, 0, 0], ["N", "3b", 0, 0, 0.5], ["N", "9e", 0.4685, 0, 0.5], ["O", "9e", 0.5901, 0, 0.5], ["O", "9e", 0.8795, 0, 0.5], ["O", "18f", 0.0208, 0.2221, 0.7888]], "relaxed_in": "r²SCAN", "starting_structure": "a calculated one from the Alexandria database"}, "ground_state": {"method": "r²SCAN", "program": "dft", "energy_above_hull_meV_per_atom": 35, "band_gap_eV": 3.31, "magnetic_order": "none"}, "notes_on_the_results": {"notes": ["Spin–orbit coupling doesn't change the gap in r²SCAN on this structure, and so is taken not to change HSE06's."]}, "run_times": {"this_property": ["HSE06 single point with band energies (20 atoms, 3×3×3 k-mesh, bands at 4 k-points): 16 s on 16 vCPUs (AMD EPYC).", "r²SCAN+SOC single point with band energies (20 atoms, 54 k-points, with a search for the band edges over many further k-points): 32 s on 16 vCPUs (Intel Xeon).", "Together these used 13 vCPU-minutes.", "Of these, the runs added for a study of the band edges with spin–orbit coupling (methods run: r²SCAN+SOC) used 8.5 vCPU-minutes.", "A calculation may also rest on runs that weren't added for it."]}}